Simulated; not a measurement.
{"formula": "BiCuOSe", "space_group": "P4/nmm", "property": "point defect", "of": {"defect": "Se vacancy"}, "method": {"name": "DD-RSH-CAM supercell at one k-point, with the atoms held where r²SCAN left them after a search in PBEsol, and corrected for its size", "program": "VASP 6.6.1, with our DFT code for the band gap and the permittivities, and pydefect 0.10.1 for the correction", "known_error": "Seven anion vacancies' levels were 0.2 eV from measured ones on average."}, "notes": ["Charges from +2 to 0 were calculated, in a supercell of 64 atoms whose images lie 11.1 Å apart. There, at one mean-value k-point, away from Γ, VASP relaxed six defect structures with PBEsol, and then, with r²SCAN, the best at each charge that the defect held. A relaxation stops, often at its first step in the second functional, once it is predicted to gain under 4 meV more in the first or 8 meV in the second, and that gain is counted. One that runs out of steps may have up to 50 meV left. The size correction (after Kumagai and Oba) uses a static permittivity of 40 to 136 by axis.", "The remaining notes are on the crystal's structure and ground state.", "The ground state's two gaps alone don't show whether spin–orbit coupling has inverted the bands.", "r²SCAN puts Cu's and Ag's filled d levels too high, so such a compound's gap is typically 0.6 to 1.1 eV too narrow, and can close.", "With spin–orbit coupling a gap in r²SCAN is usually too narrow, unless the bands are inverted, so it needn't be nearer the real one than the gap without."], "caution": "Some of these results are doubtful; see the notes after them.", "structure": {"origin_choice": 2, "cell": {"a": 3.916, "c": 9.035}, "sites": [["Bi", "2c", 0.25, 0.25, 0.3612], ["Cu", "2a", 0.75, 0.25, 0], ["O", "2b", 0.75, 0.25, 0.5], ["Se", "2c", 0.25, 0.25, 0.8276]], "relaxed_in": "r²SCAN", "starting_structure": "a calculated one from the Materials Project"}, "values": {"host_band_gap_eV": 1.26, "stable_charges": [2, 0], "further_charges_may_be_stable": true, "transition_levels": [{"charges": "+2/0", "above_valence_band_eV": 0.91, "below_conduction_band_eV": 0.35}]}, "ground_state": {"method": "r²SCAN", "program": "our DFT code", "energy_above_hull_meV_per_atom": 0, "magnetic_order": "none"}, "notes_on_the_results": {"notes": ["VASP then ran DD-RSH-CAM on three of the defect's structures and on the perfect cell, with the atoms held. Those are the states that were stable in r²SCAN or might become so, and the hybrid hasn't tested any other charge. The valence-band top is the perfect cell's highest level, moved by r²SCAN's step from its k-point to the true top, and the gap of 1.3 eV is DD-RSH-CAM's by our DFT code. These values leave out spin–orbit coupling, which narrows the ground state's gap by 0.35 eV. DD-RSH-CAM's share of exact exchange falls from 100% at short range to 8% at long range, which is the inverse of the crystal's electronic permittivity, and is half way between at 0.4 Å. In our tests DD-RSH-CAM gives Cu₂O its measured gap, but makes those of CuCl, CuBr and CuI 0.5 to 0.8 eV too wide.", "As the Fermi level rises through the gap, the defect's charge goes from +2 to 0. (+2/0) lies 0.91 eV above the valence-band top and 0.35 eV below the conduction-band bottom. It takes more than one electron at once (negative U), and there the charge +1 lies 0.35 eV higher by a hydrogen-like estimate. No negative state was found to be stable in the gap.", "Counting from the valence-band top, the study from r²SCAN's energies, in HSE06's gap of 1.1 eV, has (+2/0) at 0.75 eV. That puts (+2/0) 0.38 eV below HSE06's conduction-band bottom.", "At a charge of +2, its 4 nearest Cu (at first 2.50 Å away) move about 0.65 Å outwards. At a charge of 0, its 4 nearest Cu (at first 2.50 Å away) move about 0.35 Å inwards.", "No run was made at a negative charge, since the search stops where PBEsol shows no level of the defect's own for more electrons, so such a state isn't ruled out."]}, "run_times": {"this_property": ["Our DFT code, r²SCAN DFPT permittivity and Born charges with their ground state (8 atoms, 256 k-points, 1,014-point k-mesh for the density and further k-points of its own for the field's response): 49 s on 16 vCPUs (AMD EPYC).", "Our DFT code, RPA@r²SCAN dielectric matrix at one q-point with its ground state (8 atoms, 4 k-points, 1,244 empty bands, 150 eV screening cutoff): 21 s on 16 vCPUs (Intel Xeon).", "Our DFT code, DD-RSH-CAM single point (8 atoms, 147 k-points): 63 s on 16 vCPUs (Intel Xeon).", "Our DFT code, DD-RSH-CAM's screened stand-in single point with band energies (8 atoms, 147 k-points, bands at 6 k-points): 3.0 min on 16 vCPUs (Intel Xeon).", "Our DFT code, r²SCAN single point (8 atoms, 64 k-points): 7 s on 4 vCPUs (Intel Xeon).", "Our DFT code, r²SCAN single point (8 atoms, 256 k-points): 6 s on 4 vCPUs (Intel Xeon).", "Our DFT code, HSE06 single point with band energies (8 atoms, 147 k-points, bands at 6 k-points): 1.7 min on 16 vCPUs (Intel Xeon).", "Our DFT code, r²SCAN single point with band energies (8 atoms, 128 k-points, bands at 4 k-points): 8 s on 4 vCPUs (Intel Xeon).", "Our DFT code, r²SCAN DFPT Γ-point phonons, permittivity and Born charges with their ground state (8 atoms, 256 k-points, 1,014-point k-mesh for the density and further k-points of its own for the field's response): 2.1 min on 4 vCPUs (AMD EPYC 9R45).", "Our DFT code, r²SCAN DFPT Γ-point phonons with their ground state (8 atoms, 1,152 k-points): 6 s on one H100 GPU.", "pydefect, finite-size charge corrections, 8 runs: 2 to 4 s each on 4 vCPUs (AMD EPYC), summing to 22 s.", "Its runs, timed or not, include those on the perfect crystal, and the semilocal search for the defect's structures."]}}